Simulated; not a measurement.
{"formula": "Cu3SiO4", "space_group": "I-42m", "property": "band gap", "method": {"name": "HSE06, without phonons or spin–orbit coupling", "program": "dft", "known_error": "In our tests on nine magnetic oxides of copper, HSE06's gap was always wider than the measured one, by 1.4 eV on average."}, "notes": ["The least direct gap is taken within one spin.", "HSE06's band edges were sought on its k-mesh, at points where the ground state's bands lie at or near their edges, and where its own levels pointed to a narrower gap. So a place that symmetry doesn't fix is usually taken from those bands, and is only rough.", "Coordinates of k are in the reciprocal axes of the conventional cell.", "The remaining notes are on the crystal's structure and ground state.", "r²SCAN binds monovalent Cu in oxides too weakly against divalent Cu and the metal, by about 0.1 eV for each Cu atom in our test against measurement. So it makes Cu₂O unstable against CuO and Cu, though the real one is stable.", "Without a U, r²SCAN can turn an insulating oxide or halide with moments into a metal.", "r²SCAN can give a metal moments that are too large, or that the real one lacks, and can choose the wrong order."], "caution": "The crystal's structure or ground state is in some doubt; see the notes after the results.", "structure": {"cell": {"a": 4.441, "c": 8.912}, "sites": [["Cu", "2a", 0, 0, 0], ["Cu", "4d", 0, 0.5, 0.25], ["Si", "2b", 0, 0, 0.5], ["O", "8i", 0.2137, 0.2137, 0.3947]], "relaxed_in": "r²SCAN", "starting_structure": "a calculated one from the Open Quantum Materials Database"}, "values": {"band_gap_eV": 0.63, "gap_type": "indirect, but nearly direct", "valence_top_at": "Γ", "conduction_bottom_at": "near k = (0.5, 0.5, 0.49)", "least_direct_gap_eV": 0.64, "least_direct_gap_at": "near k = (0.5, 0.5, 0.49)", "sizes_of_the_largest_moments_within_atomic_spheres_μB": {"Cu": 0.64}}, "ground_state": {"method": "r²SCAN", "program": "dft", "energy_above_hull_meV_per_atom": 144, "band_gap_eV": 0.0, "magnetic_order": "ferromagnetic", "kind_of_order_is_decided_in_this_method": false}, "notes_on_the_results": {"notes": ["Both edges belong to the minority spin.", "The structure was relaxed as a metal's, since r²SCAN leaves it no gap.", "The remaining notes are on the crystal's structure and ground state.", "The magnetic order is undecided, since the lowest states are too close to rank with confidence.", "The Cu ions lie on a symmetry axis and, by a rough count from the net moment, may have their d level partly filled, and no run started from a Jahn–Teller distortion that alternates from ion to ion. So r²SCAN could have missed a gap that needs such a distortion, or an order of the orbitals or charges."]}, "run_times": {"this_property": ["HSE06 single point with band energies, 4 runs (8 atoms, 6×6×6 k-mesh, spin-polarised): from 2.9 min (bands at 6 k-points) to 4.1 min (bands at 7 k-points) on 16 vCPUs (AMD EPYC), summing to 14 min.", "PBEsol+U single point, 2 runs (8 atoms, 32 k-points, spin-polarised): 4 to 5 s each on 4 vCPUs (AMD EPYC).", "PBEsol+U search for the lowest filling of the orbitals (8 atoms, 32 k-points, spin-polarised, light settings): 6 s on 4 vCPUs (AMD EPYC).", "Together these used 3.6 vCPU-hours."]}}